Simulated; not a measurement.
{"formula": "K2AgSbS4", "space_group": "Pnn2", "property": "point defect", "of": {"defect": "S vacancy", "site": ["S", "4c", 0.2182, 0.577, 0.64]}, "method": {"name": "r²SCAN+rVV10 supercell at one k-point, searched from several starting structures in PBEsol, corrected for its size, and set against HSE06's band edges", "program": "VASP 6.6.1, with our DFT code for the band edges and the permittivity, and pydefect 0.10.1 for the correction", "known_error": "Seven anion vacancies' levels were 0.6 eV from measured ones on average; formation energies were 0.5 eV off for Schottky and Frenkel pairs, nearly all in halides, and a like calculation of neutral oxygen vacancies was 0.8 eV off."}, "notes": ["Charges from +2 to 0 were calculated, in a supercell of 64 atoms whose images lie 12.9 Å apart. There, at one mean-value k-point, away from Γ, VASP relaxed eight defect structures with PBEsol, and then, with r²SCAN+rVV10, the best at each charge that the defect held. A relaxation stops, often at its first step in the second functional, once it is predicted to gain under 4 meV more in the first or 8 meV in the second, and that gain is counted. One that runs out of steps may have up to 50 meV left. The size correction (after Kumagai and Oba) uses a static permittivity of 8.4 to 8.9 by axis. Of three sites it is on the one that is lowest at a charge of +2, by 0.01 and 0.04 eV in PBEsol. Its other charges were started only there, and on another site its levels may differ. Of the four sites that S has, only three were calculated.", "The remaining notes are on the crystal's structure and ground state.", "r²SCAN+rVV10 puts Cu's and Ag's filled d levels too high, so such a compound's gap is typically 0.6 to 1.1 eV too narrow, and can close."], "caution": "Some of these results are doubtful; see the notes after them.", "values": {"host_band_gap_eV": 2.2, "stable_charges": [0], "further_charges_may_be_stable": true, "transition_levels": [], "formation_energy_with_fermi_level_at_valence_band_top_eV": {"0": 0.69}, "formation_energy_with_fermi_level_in_mid_gap_eV": 0.69, "growth_for_these_energies": {"favours_the_defect": "most", "chemical_potentials_from_elements_at_0_K_eV": {"S": -0.06}, "in_equilibrium_with": ["solid AgS₂ (structure by analogy)", "solid KAg₅S₃ from the Materials Project", "solid KSbS₂ from the Materials Project", "solid K₃SbS₄ from the Materials Project"]}}, "structure": {"cell": {"a": 10.212, "b": 10.494, "c": 7.852}, "sites": [["K", "2a", 0, 0, 0], ["K", "2b", 0, 0.5, 0.3376], ["K", "4c", 0.2548, 0.2291, 0.4994], ["Ag", "2a", 0, 0, 0.5125], ["Ag", "2b", 0, 0.5, 0.7968], ["Sb", "4c", 0.2281, 0.7742, 0.5001], ["S", "4c", 0.0449, 0.7974, 0.3196], ["S", "4c", 0.075, 0.2783, 0.8438], ["S", "4c", 0.2145, 0.9486, 0.6881], ["S", "4c", 0.2182, 0.577, 0.64]], "relaxed_in": "r²SCAN+rVV10", "starting_structure": "a measured one from the Crystallography Open Database"}, "ground_state": {"method": "r²SCAN+rVV10", "program": "our DFT code", "energy_above_hull_meV_per_atom": 2, "magnetic_order": "none"}, "notes_on_the_results": {"notes": ["Aligned by the mean electrostatic potential, HSE06's valence-band top lies 0.42 eV below r²SCAN+rVV10's, and its conduction-band bottom 0.27 eV above r²SCAN+rVV10's, whose gap is 1.51 eV with the supercell's settings. These values leave out spin–orbit coupling, which hardly changes the ground state's gap. Unless it is said below, a deep level stays put while those edges move, so its depth changes by that edge's shift.", "The defect seems to be neutral at every Fermi level, with no level in the gap.", "At a charge of 0, its nearest Sb (at first 2.35 Å away) moves about 0.3 Å inwards, and its nearest Ag (at first 2.67 Å away) moves about 0.25 Å outwards.", "These energies put the crystal 2 meV per atom above its competing phases of other formulas, which is within the functional's error, so it is taken as level with them, which narrows the chemical potentials' range or fixes them.", "No run was made at a negative charge, since the search stops where PBEsol shows no level of the defect's own for more electrons, so such a state isn't ruled out.", "A separate search, for the crystal's doping limits, found this defect lower, with a formation energy at the valence-band top of 4.48 eV at a charge of −2, though perhaps on another site. So a stable charge or a level may be missing or wrong here."]}, "run_times": {"this_property": ["Our DFT code, r²SCAN single point (32 atoms, 3×3×3 k-mesh): 34 s on 4 vCPUs (AMD EPYC).", "Our DFT code, r²SCAN single point (32 atoms, 54 k-points): 22 s on 16 vCPUs (AMD EPYC).", "Our DFT code, r²SCAN single point with band energies, 3 runs (32 atoms): from 17 s (36 k-points, bands at 4 k-points) to 43 s (3×3×3 k-mesh, bands at 47 k-points) on 16 vCPUs, summing to 85 s.", "Our DFT code, HSE06 single point with band energies (32 atoms, 12 k-points, bands at 2 k-points): 3.9 min on 32 vCPUs (Intel Xeon).", "Our DFT code, r²SCAN DFPT Γ-point phonons, permittivity and Born charges with their ground state (32 atoms, 24 k-points, further k-points of its own for the field's response): 3.7 min on 16 vCPUs (AMD EPYC).", "pydefect, finite-size charge corrections, 5 runs: 2 s each on 4 vCPUs (Intel Xeon), summing to 10 s.", "Its runs, timed or not, include those on the perfect crystal, and any on an element, but not those behind its hull of competing phases."]}}